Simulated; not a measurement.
{"formula": "Cs4LiPu3O12", "space_group": "I4/m", "property": "Bader charges", "method": {"name": "r²SCAN+U (U = 1 eV on Pu), with Bader's analysis of the density", "program": "our DFT code", "known_error": "In our tests on over 100 crystals, our DFT code's and VASP's mean charges of an element differed by 0.01 e in the median, and by about 0.3 e at most, in perchlorates, where our DFT code's match a calculation with all the electrons."}, "notes": ["Sites are numbered by element in the order of the structure's list, and are given only where an element's atoms differ by 0.05 e or more.", "A Bader charge is not an oxidation state: in a salt it's usually smaller, and in an alloy it also counts how the atoms share the space.", "Our own script averages the atoms' charges, and gives any maximum of the density on a bond between two like atoms of a non-metal or metalloid to those atoms.", "The values leave out spin–orbit coupling.", "The remaining notes are on the crystal's structure and ground state.", "With spin–orbit coupling a gap in r²SCAN+U is usually too narrow, so it needn't be nearer the real one than the gap without.", "r²SCAN+U can choose the wrong magnetic order, or give one to a crystal that really has none.", "With a U, an order of the f orbitals can distort a crystal far more than it really does."], "caution": "The crystal's structure or ground state is in some doubt; see the notes after the results.", "structure": {"cell": {"a": 8.834, "c": 8.754}, "sites": [["Cs", "8f", 0.25, 0.25, 0.25], ["Li", "2a", 0, 0, 0], ["Pu", "2b", 0, 0, 0.5], ["Pu", "4c", 0, 0.5, 0], ["O", "4d", 0, 0.5, 0.25], ["O", "4e", 0, 0, 0.2856], ["O", "8h", 0.0019, 0.292, 0], ["O", "8h", 0.261, 0.4996, 0]], "relaxed_in": "r²SCAN+U (U = 1 eV on Pu)", "starting_structure": "a calculated one from the Alexandria database"}, "values": {"mean_charges_e": {"Cs": 0.85, "Li": 0.95, "Pu": 2.7, "O": -1.04}, "charges_of_unlike_sites_e": {"Pu1": 2.74, "Pu2": 2.68, "O1": -1.13, "O2": -0.98, "O3": -0.96, "O4": -1.1}, "mean_basin_volumes_Å3": {"Cs": 29.2, "Li": 4.8, "Pu": 13.8, "O": 14.9}}, "ground_state": {"method": "r²SCAN+U", "program": "our DFT code", "energy_above_hull_meV_per_atom": 53, "magnetic_order": "ferromagnetic"}, "notes_on_the_results": {"notes": ["The remaining notes are on the crystal's structure and ground state.", "The crystal's structure is within 0.1 Å of space group I4/mmm.", "The crystal's relaxation began in space group Im-3m with 20 atoms in the primitive cell, and didn't keep that symmetry.", "The ground state's moments on plutonium are the spins alone, without the orbital moments that spin–orbit coupling brings. The real moments on plutonium, and their order, may be quite different, or they may vanish."]}, "run_times": {"this_property": ["Our DFT code, r²SCAN+U single point with Bader charges (20 atoms, 216 k-points, spin-polarised): 57 s on 16 vCPUs (Intel Xeon)."]}}